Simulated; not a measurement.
{"formula": "Ac2CuSnO6", "space_group": "C2/m", "property": "relaxed structure and formation energy", "method": {"name": "r²SCAN", "program": "dft", "known_error": "On oxides and halides in our tests, it missed measured formation enthalpies by 0.07 eV per atom and volumes by 1% on average."}, "notes": ["A learned potential took the relaxation's first steps, and DFT finished it. No distortion of lower symmetry was looked for, except any that an order of spins or orbitals brings, so the crystal may be unstable against one.", "The values with spin–orbit coupling rest on a further run, with no atom moved and the spins started along c. All the others leave it out.", "The hull is built from a list of measured and predicted phases of these elements, in the same method. Most of those were relaxed by a learned potential and then loosely by DFT, which in a few left the potential's cell as it was.", "In our tests the cohesive energies of 22 transition metals missed by 0.4 eV per atom on average, and a compound carries its elements' errors in proportion.", "A label such as O1 counts that element's sites, in the structure's order.", "The formation energy is relative to fcc Cu, fcc Ac, grey Sn and O₂ molecules.", "Actinium has no stable isotope, so this crystal is radioactive.", "Its gap is called direct or indirect in the zone of the magnetic cell, which is twice as large as the crystal's primitive cell and folds its bands.", "r²SCAN can choose the wrong magnetic order, or give one to a crystal that really has none."], "caution": "Some of these results are doubtful; see the notes after them.", "structure": {"cell": {"a": 10.215, "b": 5.594, "c": 5.69, "beta": 122.46}, "sites": [["Cu", "2a", 0, 0, 0], ["Ac", "4i", 0.2541, 0, 0.7673], ["Sn", "2d", 0, 0.5, 0.5], ["O", "4i", 0.2695, 0, 0.3488], ["O", "8j", 0.0468, 0.246, 0.8024]], "relaxed_in": "r²SCAN", "before_relaxation": {"source": "a calculated one from the Alexandria database", "space_group": "C2/m", "cell": {"a": 10.388, "b": 5.632, "c": 5.734, "beta": 121.86}, "sites": [["Cu", "2a", 0, 0, 0], ["Ac", "4i", 0.2547, 0, 0.7719], ["Sn", "2d", 0, 0.5, 0.5], ["O", "4i", 0.273, 0, 0.3605], ["O", "8j", 0.0546, 0.2454, 0.8107]]}}, "values": {"formation_energy_eV_per_atom": -2.569, "energy_above_hull_meV_per_atom": 32, "cohesive_energy_eV_per_atom": 5.69, "band_gap_eV": 1.2, "gap_is_direct": false, "least_direct_gap_eV": 1.36, "density_g_per_cm3": 8.86, "volume_Å3_per_atom": 13.72, "magnetic_order": "antiferromagnetic", "kind_of_order_is_decided_in_this_method": true, "net_moment_μB_per_formula_unit": 0.0, "formation_energy_with_spin_orbit_eV_per_atom": -2.563, "band_gap_with_spin_orbit_eV": 1.19, "dimensions_of_bonding": 3, "is_polar": false, "nearest_neighbours_Å": {"Cu–O": 1.99, "Sn–O": 2.03, "Ac–O": 2.47}, "neighbours": {"Cu": "6 O (4 at 1.99 and 2 at 2.38 Å) [CuO₆ octahedron, uneven bonds]", "Ac": "10 O (7 at 2.47 to 2.85 and 3 at 3.22 to 3.23 Å) [2 more O at 3.34 Å]", "Sn": "6 O (2 at 2.03 and 4 at 2.08 Å) [SnO₆ octahedron, angles 86 to 94°]", "O1": "1 Sn at 2.03 Å, 1 Cu at 2.38 Å and 3 Ac (1 at 2.47 and 2 at 2.85 Å)", "O2": "1 Cu at 1.99 Å, 1 Sn at 2.08 Å (Cu–O–Sn 157°) and 3 Ac (1 at 2.61, 1 at 2.62 and 1 at 3.22 Å)"}, "shortest_distances_of_other_pairs_Å": {"Cu–Ac": 3.49, "Ac–Sn": 3.53, "Ac–Ac": 3.88, "Cu–Sn": 3.99}, "lowest_mixture_of_other_formulas": [{"formula": "Ac2Sn2O7", "space_group": "Fd-3m", "share_of_atoms": 0.55, "formation_energy_eV_per_atom": -2.761, "structure_is_by_analogy": true}, {"formula": "Ac2CuO4", "space_group": "I4/mmm", "share_of_atoms": 0.35, "formation_energy_eV_per_atom": -2.829, "structure_is_from": "our own calculations"}, {"formula": "CuO", "space_group": "C2/c", "share_of_atoms": 0.1, "formation_energy_eV_per_atom": -0.771, "structure_is_from": "the Materials Project"}], "energy_above_that_mixture_meV_per_atom": 17}, "notes_on_the_results": {"notes": ["Through its 6 O, Cu shares faces with 6 Ac, and corners with 2 Ac and 6 Sn. Through its 10 O, Ac shares faces with 3 Cu, 3 Ac and 2 Sn, edges with 2 Ac and 2 Sn, and corners with 1 Cu and 8 Ac. Through its 6 O, Sn shares faces with 4 Ac, edges with 4 Ac, and corners with 6 Cu.", "The crystal lies 32 meV per atom above another structure of this formula, one from our own calculations in space group P2_1/c. That structure has a formation energy of −2.601 eV per atom and 13.6 Å³ per atom, and is listed with 20 atoms in its primitive cell. On its own mesh of k-points, that structure's gap is 0.7 eV in r²SCAN (a full calculation may find another magnetic order, and a gap that differs by about 1 eV).", "Without a U, the gap in r²SCAN of a compound with moments on an open d shell can be several times too narrow."]}, "run_times": {"relaxation_and_ground_state": ["The learned potential PET-MAD, first guess at the structure, which DFT may not use (10 atoms): 17 s on 4 vCPUs (AMD EPYC).", "r²SCAN single point, 4 runs (10 atoms): from 6 s (135 k-points, light settings) to 15 s (128 k-points, spin-polarised, light settings) on 4 vCPUs (AMD EPYC), summing to 50 s.", "r²SCAN single point, 9 runs (spin-polarised): from 10 s (20 atoms, 64 k-points, light settings) to 31 s (20 atoms, 160 k-points) on 16 vCPUs, summing to 2.6 min.", "r²SCAN relaxation, 3 runs (spin-polarised): from 18 s (10 atoms, 135 k-points, 2 steps) to 3.0 min (20 atoms, 160 k-points, 5 steps) on 16 vCPUs, summing to 4.0 min.", "r²SCAN single point with band energies, 4 runs (20 atoms, spin-polarised): from 12 s (24 k-points, bands at 14 k-points) to 1.7 min (160 k-points, bands at 145 k-points) on 16 vCPUs, summing to 2.9 min.", "r²SCAN+SOC single point with band energies (20 atoms, 24 k-points, bands at 14 k-points): 3.8 min on 16 vCPUs (Intel Xeon).", "Together these used 3.6 vCPU-hours."]}}